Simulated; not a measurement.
{"formula": "Zr2TaPd9", "space_group": "P4/mmm", "property": "magnetic ground state among collinear orders", "method": {"name": "r²SCAN", "program": "dft", "known_error": "On metals with no moment on V to Ni or in an f shell in our tests, it told rightly whether a magnet has a net moment or is an antiferromagnet in 4 of 7, gave moments to 7 of 18 that have no magnetic order, and made weak magnets' moments several times too large. Its competing phases and elements may have used any of our builds. Put on one zero, their energies agreed within 0.13 meV per atom in nine of ten, but about one magnetic run in fifty ended in another state."}, "notes": ["The moments are spins alone, and a site's is that within a sphere whose radius is about 0.4 of its atom's shortest bond.", "The values with spin–orbit coupling rest on a further run, with no atom moved and the spins started along c. All the others leave it out.", "The polarisation is averaged over about 0.1 eV."], "caution": "Some of these results are doubtful; see the notes after them.", "structure": {"cell": {"a": 3.979, "c": 11.939}, "sites": [["Zr", "2g", 0, 0, 0.3327], ["Ta", "1a", 0, 0, 0], ["Pd", "1c", 0.5, 0.5, 0], ["Pd", "2e", 0, 0.5, 0.5], ["Pd", "2h", 0.5, 0.5, 0.3304], ["Pd", "4i", 0, 0.5, 0.1619]], "relaxed_in": "r²SCAN", "starting_structure": "a calculated one from the Alexandria database"}, "values": {"magnetic_order": "ferromagnetic", "kind_of_order_is_decided_in_this_method": false, "net_moment_μB_per_formula_unit": 0.66, "magnetisation_T": 0.041, "site_moments_μB": {"Ta": 0.3}, "spin_polarisation_at_fermi_level_percent": 30, "with_spin_orbit": {"sizes_of_spin_moments_μB": {"Ta": 0.0}, "net_spin_moment_μB_per_formula_unit": 0.0}, "without_it_on_the_same_k_points": {"sizes_of_spin_moments_μB": {"Ta": 0.26}, "net_spin_moment_μB_per_formula_unit": 0.56}, "list_of_orders": [{"order": "parallel spins", "energy_meV_per_magnetic_atom": 0}, {"order": "no moments", "energy_meV_per_magnetic_atom": 1.6}, {"order": "spins opposed in all of the Ta–Ta pairs at 11.94 Å", "energy_meV_per_magnetic_atom": 2.7}]}, "ground_state": {"method": "r²SCAN", "program": "dft", "energy_above_hull_meV_per_atom": 86}, "notes_on_the_results": {"notes": ["By their coarse meshes of k-points, the list's energies can be several meV off.", "The magnetic order is undecided, since the lowest states are too close to rank with confidence. One of them has opposed spins and no net moment, and the values are for another. DFT often gives a metal weak moments that the real one lacks, so this one's may not be real.", "This is the lowest state found from seven collinear starts. The list's distances and energies, per Ta, are from rougher runs with fewer k-points, on the structure relaxed from parallel spins. With the full k-points, and relaxed only where that promised a gain, the best other state (spins opposed in all of the pairs at 11.94 Å) lies 1.2 meV per Ta higher.", "Its states at the Fermi level have no value with spin–orbit coupling, since the ground state and the further runs with it and without it don't all have the same net moment, which may or may not be the coupling's doing.", "The moments vanish in a run with spin–orbit coupling, so the magnetic order that is given may exist only without it."]}}